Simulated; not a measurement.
{"formula": "Hg2Cd3SeS4", "space_group": "I-4m2", "property": "Seebeck coefficient against doping and temperature", "of": {"carriers": "holes"}, "method": {"name": "Boltzmann equation at a constant relaxation time, on HSE06's bands with spin–orbit coupling, as our own script fitted them to its levels and r²SCAN's", "program": "The DFT code and BoltzTraP2 26.3.1", "known_error": "In our tests on 16 doped crystals with gaps under 1 eV in r²SCAN, it missed 66 measured coefficients by 20 μV/K in the median, and nine in ten by under 70."}, "notes": ["BoltzTraP2 interpolated the bands from 106 k-points that symmetry leaves distinct, and misses further points near the edges by about 3 meV.", "Each mass is that of one parabolic band with as many holes and the same conductivity or Seebeck coefficient.", "The values without an axis are for grains of all orientations side by side.", "While one sign of carrier conducts, the coefficient depends on how the relaxation time changes with energy, and not on its length. The second set of values has scattering in proportion to the density of states, which in doped crystals missed measurements by more, nearly always falling short, and sometimes had the wrong sign.", "The highest power factor is sought among the dopings of 10¹⁷ to 10²¹ per cm³ that give the coefficient the carriers' own sign, and leave the Fermi level within 0.5 eV of the gap.", "Doping only moves the Fermi level in the static crystal's bands, which is crude at 10²¹ per cm³. Phonon drag and polarons are left out, and whether the crystal can be so doped or so heated isn't calculated."], "caution": "Some of these results are doubtful; see the notes after them.", "values": {"net_doping_per_cm3": [1e+18, 1e+19, 1e+20, 1e+21], "seebeck_coefficient_microvolt_per_K": {"300 K": [545, 351, 181, 43], "600 K": [650, 453, 260, 84], "900 K": [652, 499, 302, 117]}, "seebeck_coefficient_with_scattering_by_density_of_states_microvolt_per_K": {"300 K": [442, 253, 120, 32], "600 K": [583, 388, 209, 60], "900 K": [-145, 431, 258, 84]}, "seebeck_coefficient_by_axis_microvolt_per_K": {"a": {"300 K": [548, 354, 183, 42], "600 K": [651, 454, 260, 82], "900 K": [664, 498, 302, 115]}, "c": {"300 K": [496, 303, 145, 71], "600 K": [632, 436, 253, 123], "900 K": [452, 510, 321, 151]}}, "conductivity_over_relaxation_time_1e18_per_ohm_m_s": {"300 K": [0.027, 0.27, 2.5, 27], "600 K": [0.026, 0.26, 2.6, 26], "900 K": [0.027, 0.26, 2.6, 25]}, "conductivity_over_relaxation_time_by_axis_1e18_per_ohm_m_s": {"a": {"300 K": [0.038, 0.38, 3.6, 39], "600 K": [0.037, 0.37, 3.7, 37], "900 K": [0.038, 0.37, 3.7, 35]}, "c": {"300 K": [0.0051, 0.049, 0.37, 3.2], "600 K": [0.0036, 0.036, 0.34, 3.7], "900 K": [0.0043, 0.036, 0.35, 3.9]}}, "undoped_seebeck_coefficient_microvolt_per_K": {"600 K": -646, "900 K": -416}, "undoped_seebeck_coefficient_with_scattering_by_density_of_states_microvolt_per_K": {"600 K": -814, "900 K": -534}, "undoped_seebeck_coefficient_by_axis_microvolt_per_K": {"a": {"600 K": -569, "900 K": -357}, "c": {"600 K": -842, "900 K": -570}}, "undoped_conductivity_over_relaxation_time_1e18_per_ohm_m_s": {"600 K": 0.0003, "900 K": 0.014}, "undoped_conductivity_over_relaxation_time_by_axis_1e18_per_ohm_m_s": {"a": {"600 K": 0.00033, "900 K": 0.015}, "c": {"600 K": 0.00025, "900 K": 0.011}}, "undoped_carriers_of_each_sign_per_cm3": {"600 K": 1300000000000000.0, "900 K": 6.4e+16}, "fermi_level_below_the_valence_band_top_eV": {"300 K": [-0.09, -0.03, 0.05, 0.23], "600 K": [-0.25, -0.13, 0.0, 0.22], "900 K": [-0.43, -0.25, -0.06, 0.2]}, "conductivity_mass_in_electron_masses": {"300 K": [1.0, 1.0, 1.1, 1.1], "600 K": [1.1, 1.1, 1.1, 1.1], "900 K": [1.1, 1.1, 1.1, 1.1]}, "seebeck_mass_in_electron_masses": {"300 K": [1.5, 1.5, 1.8, 1.4], "600 K": [1.7, 1.7, 1.7, 1.5], "900 K": [1.6, 1.6, 1.6, 1.5]}, "highest_power_factor_over_relaxation_time_1e10_W_per_m_K2_s": {"300 K": 10, "600 K": 24, "900 K": 37}, "doping_at_that_power_factor_per_cm3": {"300 K": 3e+20, "600 K": 4e+20, "900 K": 6e+20}, "seebeck_coefficient_at_that_power_factor_microvolt_per_K": {"300 K": 114, "600 K": 153, "900 K": 160}, "gap_of_these_bands_eV": 0.99}, "structure": {"cell": {"a": 4.186, "c": 29.56}, "sites": [["Hg", "4e", 0, 0, 0.1953], ["Cd", "2a", 0, 0, 0], ["Cd", "4e", 0, 0, 0.4029], ["Se", "2c", 0, 0.5, 0.25], ["S", "4f", 0, 0.5, 0.0486], ["S", "4f", 0, 0.5, 0.6455]], "relaxed_in": "r²SCAN+rVV10", "starting_structure": "a calculated one, made by putting other elements into a structure from the Materials Project or the Crystallography Open Database and relaxing it with the learned potential PET-OMat"}, "ground_state": {"method": "r²SCAN+rVV10", "program": "dft", "energy_above_hull_meV_per_atom": 20, "magnetic_order": "none"}, "notes_on_the_results": {"notes": ["The bands are r²SCAN's, corrected by a fit to HSE06's own levels at 36 k-points. Near the edges the fit misses a point that is left out of it by about 5 meV, on average.", "The bands have a gap of 0.99 eV, against a gap of 0.50 eV in r²SCAN with spin–orbit coupling.", "Within 0.3 eV of their top, the valence bands have maxima at Γ (one valley), at Γ (one valley, 0.07 eV lower) and at Γ (one valley, 0.27 eV lower). Near the valence band's top the fit misses one of HSE06's own levels by 26 meV, so a valley there may be only the fit's, and the holes' masses and coefficients may be well off.", "The undoped crystal's own electrons and holes change the coefficient by 10 μV/K or more up to 10¹⁸ per cm³ at 900 K, and the second set's often at heavier doping and lower temperature too. Those values hang on the gap, and on giving electrons and holes the same relaxation time.", "The undoped values hang on the gap, and the coefficient above all on the assumption that electrons and holes have the same relaxation time. At 600 and 900 K they hold only for a perfect crystal, since a real one's defects can outnumber so few carriers. At 600 K the coefficient can be tens of μV/K off, since the sums count no state over 18 kT from the Fermi level. At 300 K the gap is too wide for the sums to give them.", "The remaining notes are on the crystal's structure and ground state.", "In r²SCAN+rVV10, a gap as narrow as this crystal's is often half the real one, or less."]}, "run_times": {"this_property": ["r²SCAN single point, 2 runs (10 atoms): 9 s (49 k-points) and 26 s (243 k-points) on 4 vCPUs (AMD EPYC).", "r²SCAN single point with band energies, 2 runs (10 atoms, 128 k-points): 17 s (bands at 7 k-points) and 31 s (bands at 74 k-points) on 4 vCPUs (AMD EPYC).", "r²SCAN+SOC single point with band energies, 6 runs (10 atoms, 81 k-points): from 18 s (bands at 3 k-points) to 41 s (bands at 67 k-points) on 16 vCPUs (AMD EPYC), summing to 2.5 min.", "Gaussian-process model of a hybrid's correction to the bands, 3 runs: 1 to 2 s each on 4 vCPUs (AMD EPYC), summing to 5 s.", "HSE06+SOC single point with band energies, 3 runs (10 atoms, 25 k-points, light settings): from 1.8 min (bands at 9 k-points) to 2.4 min (bands at 12 k-points) on 32 vCPUs (AMD EPYC), summing to 6.3 min.", "BoltzTraP2, band interpolation and Boltzmann transport (10 atoms, 14 bands, 106 irreducible k-points): 6 s on 4 vCPUs (AMD EPYC).", "BoltzTraP2, band interpolation and search for valleys (10 atoms, 14 bands, 106 irreducible k-points): 5 s on 4 vCPUs (AMD EPYC).", "Together these used 4.1 vCPU-hours."]}}